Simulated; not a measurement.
{"formula": "Cu2MgSnSe4", "space_group": "I-42m", "property": "electronic permittivity and Born charges", "method": {"name": "HSE06 perturbation theory, with the ions held, on the structure from r²SCAN", "program": "dft", "known_error": "In our tests of HSE06 on 19 crystals without moments, the electronic permittivity was typically 2% from the measured one, and at worst 35% too low."}, "notes": ["The structure's stability wasn't tested in HSE06.", "The values leave out spin–orbit coupling.", "The remaining notes are on the crystal's structure and ground state.", "r²SCAN puts Cu's and Ag's filled d levels too high, so such a compound's gap is typically 0.6 to 1.1 eV too narrow, and can close."], "caution": "Some of these results are doubtful; see the notes after them.", "values": {"electronic_permittivity": null, "refractive_index": null, "principal_refractive_indices": null, "birefringence": null, "reflectance_below_the_gap": null, "electronic_polarisability_Å3_per_formula_unit": null, "electronic_permittivity_tensor": null, "born_charges_e": null}, "structure": {"cell": {"a": 5.799, "c": 11.425}, "sites": [["Cu", "4d", 0, 0.5, 0.25], ["Mg", "2a", 0, 0, 0], ["Sn", "2b", 0, 0, 0.5], ["Se", "8i", 0.2505, 0.2505, 0.1373]], "relaxed_in": "r²SCAN", "starting_structure": "a calculated one from the Open Quantum Materials Database"}, "ground_state": {"method": "r²SCAN", "program": "dft", "energy_above_hull_meV_per_atom": 20, "magnetic_order": "none"}, "notes_on_the_results": {"notes": ["The numbers that follow are only as calculated, and are too unsure to count as results. The response to a field didn't converge with the k-points of our usual mesh, and no finer one was run. The DFT code puts the error of ε∞ at 2.2.", "Electronic permittivity ε∞, with the ions held: 7.25 in the plane of a and b and 8.10 along c, with a mean of 7.53. Well below the gap and above the vibrations, the mean gives a refractive index of 2.744, and the birefringence is 0.154, with the higher index for a field along c.", "Born charges in e, as means over directions: Cu +0.89, Mg +2.02 (principal values +1.57, +2.24 and +2.24), Sn +2.91 (principal values +2.74, +2.74 and +3.25), Se −1.67 (principal values −2.15, −1.60 and −1.27).", "Where the gap without exact exchange is narrow or closed, as it is here, HSE06's electronic permittivity can be far off."]}, "run_times": {"this_property": ["HSE06 single point (8 atoms, 75 k-points): 21 s on 16 vCPUs (AMD EPYC).", "HSE06 DFPT permittivity and Born charges with their ground state (8 atoms, 75 k-points, 144-point k-mesh for the field's response in a reduced basis, 2×2×2 k-mesh for the exact exchange in that response): 25 min on 32 vCPUs (AMD EPYC).", "Together these used 13 vCPU-hours."]}}